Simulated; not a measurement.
{"formula": "SrCaTi2O6", "space_group": "Pmc2_1", "property": "Seebeck coefficient against doping and temperature", "of": {"carriers": "holes"}, "method": {"name": "Boltzmann equation at a constant relaxation time, on r²SCAN's bands with spin–orbit coupling", "program": "The DFT code and BoltzTraP2 26.3.1", "known_error": "In our only tests with gaps over 1 eV in r²SCAN, on three oxides and TiCoSb, whose gaps reach 2.2 eV, it fell short of all 14 measured coefficients, typically by a third."}, "notes": ["BoltzTraP2 interpolated the bands from 219 k-points that symmetry leaves distinct, and misses further points near the edges by about 1 meV.", "Each mass is that of one parabolic band with as many holes and the same conductivity or Seebeck coefficient.", "The values without an axis are for grains of all orientations side by side.", "While one sign of carrier conducts, the coefficient depends on how the relaxation time changes with energy, and not on its length. The second set of values has scattering in proportion to the density of states, which in doped crystals missed measurements by more, nearly always falling short, and sometimes had the wrong sign.", "Doping only moves the Fermi level in the static crystal's bands, which is crude at 10²¹ per cm³. Phonon drag and polarons are left out, and whether the crystal can be so doped or so heated isn't calculated.", "The remaining notes are on the crystal's structure and ground state.", "The gap in r²SCAN is typically 20 to 30% too narrow, by our tests."], "caution": "Some of these results are doubtful; see the notes after them.", "structure": {"cell": {"a": 7.712, "b": 5.474, "c": 5.499}, "sites": [["Sr", "2a", 0, 0.2512, 0], ["Ca", "2b", 0.5, 0.2449, 0.0496], ["Ti", "4c", 0.255, 0.2541, 0.5239], ["O", "2a", 0, 0.2049, 0.5101], ["O", "2b", 0.5, 0.3168, 0.4894], ["O", "4c", 0.2286, 0.4738, 0.2286], ["O", "4c", 0.287, 0.0289, 0.783]], "relaxed_in": "r²SCAN", "starting_structure": "a calculated one from the Alexandria database"}, "values": {"net_doping_per_cm3": [1e+18, 1e+19, 1e+20, 1e+21], "seebeck_coefficient_microvolt_per_K": {"300 K": [758, 560, 364, 178], "600 K": [839, 640, 442, 247], "900 K": [875, 676, 478, 280]}, "seebeck_coefficient_with_scattering_by_density_of_states_microvolt_per_K": {"300 K": [695, 497, 303, 136], "600 K": [800, 601, 404, 215], "900 K": [846, 648, 450, 255]}, "seebeck_coefficient_by_axis_microvolt_per_K": {"a": {"300 K": [753, 554, 358, 172], "600 K": [833, 634, 436, 241], "900 K": [868, 670, 472, 274]}, "b": {"300 K": [756, 558, 361, 176], "600 K": [836, 638, 440, 245], "900 K": [873, 674, 476, 279]}, "c": {"300 K": [771, 573, 376, 189], "600 K": [849, 651, 453, 256], "900 K": [884, 686, 488, 289]}}, "conductivity_over_relaxation_time_1e18_per_ohm_m_s": {"300 K": [0.0096, 0.096, 0.96, 9.3], "600 K": [0.0088, 0.088, 0.88, 8.7], "900 K": [0.0081, 0.081, 0.81, 8.0]}, "conductivity_over_relaxation_time_by_axis_1e18_per_ohm_m_s": {"a": {"300 K": [0.012, 0.12, 1.2, 11], "600 K": [0.01, 0.1, 1.0, 10], "900 K": [0.0092, 0.092, 0.92, 9.0]}, "b": {"300 K": [0.0092, 0.092, 0.92, 8.9], "600 K": [0.0083, 0.083, 0.83, 8.2], "900 K": [0.0076, 0.076, 0.76, 7.4]}, "c": {"300 K": [0.0078, 0.078, 0.78, 8.0], "600 K": [0.0079, 0.079, 0.79, 7.9], "900 K": [0.0076, 0.076, 0.76, 7.6]}}, "fermi_level_below_the_valence_band_top_eV": {"300 K": [-0.16, -0.1, -0.04, 0.03], "600 K": [-0.38, -0.26, -0.14, -0.01], "900 K": [-0.62, -0.44, -0.26, -0.07]}, "conductivity_mass_in_electron_masses": {"300 K": [2.9, 2.9, 2.9, 3.0], "600 K": [3.2, 3.2, 3.2, 3.2], "900 K": [3.5, 3.5, 3.5, 3.5]}, "seebeck_mass_in_electron_masses": {"300 K": [7.8, 7.8, 7.8, 7.9], "600 K": [7.2, 7.3, 7.2, 7.1], "900 K": [6.4, 6.4, 6.4, 6.2]}, "highest_power_factor_over_relaxation_time_1e10_W_per_m_K2_s": {"300 K": 30, "600 K": 53, "900 K": 63}, "doping_at_that_power_factor_per_cm3": {"300 K": 1e+21, "600 K": 1e+21, "900 K": 1e+21}, "seebeck_coefficient_at_that_power_factor_microvolt_per_K": {"300 K": 178, "600 K": 247, "900 K": 280}, "gap_of_these_bands_eV": 2.75}, "ground_state": {"method": "r²SCAN", "program": "dft", "energy_above_hull_meV_per_atom": 13, "magnetic_order": "none"}, "notes_on_the_results": {"notes": ["The bands have a gap of 2.75 eV, against a gap of 2.76 eV without spin–orbit coupling.", "Within 0.3 eV of their top, the valence bands have maxima at the zone-boundary point k = (0, 0.5, 0.5) (one valley, shared by 2 bands), at Γ (one valley, 0.03 eV lower), at Γ (one valley, 0.05 eV lower), at Γ (one valley, 0.11 eV lower) and further off at other points. Here k is in the reciprocal axes of the conventional cell. Valleys with a barrier of under 15 meV between them count as one.", "The highest power factor is sought among the dopings of 10¹⁷ to 10²¹ per cm³ that give the coefficient the carriers' own sign, and leave the Fermi level within 0.5 eV of the gap. At 300, 600 and 900 K it is still rising at one of those limits."]}, "run_times": {"this_property": ["r²SCAN+SOC single point with band energies, 3 runs (20 atoms, 36 k-points): from 18 s (bands at 9 k-points) to 2.0 min (bands at 197 k-points) on 16 vCPUs (AMD EPYC), summing to 3.0 min.", "BoltzTraP2, band interpolation and Boltzmann transport (20 atoms, 38 bands, 219 irreducible k-points): 10 s on 4 vCPUs (AMD EPYC).", "BoltzTraP2, band interpolation and search for valleys (20 atoms, 38 bands, 219 irreducible k-points): 4 s on 4 vCPUs (AMD EPYC).", "Together these used 48 vCPU-minutes."]}}